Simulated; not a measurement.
{"formula": "Ir5Ga6", "space_group": "Immm", "property": "Bader charges", "method": {"name": "r²SCAN, with Bader's analysis of the density", "program": "our DFT code", "known_error": "In our tests on over 100 crystals, our DFT code's and VASP's mean charges of an element differed by 0.01 e in the median, and by about 0.3 e at most, in perchlorates, where our DFT code's match a calculation with all the electrons."}, "notes": ["Sites are numbered by element in the order of the structure's list, and are given only where an element's atoms differ by 0.05 e or more.", "A Bader charge is not an oxidation state: in a salt it's usually smaller, and in an alloy it also counts how the atoms share the space.", "Our own script averages the atoms' charges, and gives any maximum of the density on a bond between two like atoms of a non-metal or metalloid to those atoms.", "Electrons between the atoms, as in an electride, count as an atom's unless the density has a maximum there.", "The values leave out spin–orbit coupling."], "structure": {"cell": {"a": 4.267, "b": 5.867, "c": 12.824}, "sites": [["Ir", "2a", 0, 0, 0], ["Ir", "4i", 0, 0, 0.3269], ["Ir", "4j", 0.5, 0, 0.1606], ["Ga", "4h", 0, 0.2279, 0.5], ["Ga", "8l", 0, 0.2618, 0.1604]], "relaxed_in": "r²SCAN", "starting_structure": "a calculated one from the Alexandria database"}, "values": {"mean_charges_e": {"Ir": -0.97, "Ga": 0.81}, "charges_of_unlike_sites_e": {"Ir1": -1.09, "Ir2": -1.12, "Ir3": -0.76}, "mean_basin_volumes_Å3": {"Ir": 18.8, "Ga": 11.1}}, "ground_state": {"method": "r²SCAN", "program": "our DFT code", "energy_above_hull_meV_per_atom": 17, "magnetic_order": "none"}, "run_times": {"this_property": ["Our DFT code, r²SCAN single point with Bader charges (11 atoms, 540 k-points): 35 s on 4 vCPUs (AMD EPYC)."]}}